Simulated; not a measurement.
{"formula": "Ag2AuSbSe4", "space_group": "I-4", "property": "Bader charges", "method": {"name": "r²SCAN+rVV10, with Bader's analysis of the density", "program": "our DFT code", "known_error": "In our tests on over 100 crystals, our DFT code's and VASP's mean charges of an element differed by 0.01 e in the median, and by about 0.3 e at most, in perchlorates, where our DFT code's match a calculation with all the electrons."}, "notes": ["A Bader charge is not an oxidation state: in a salt it's usually smaller, and in an alloy it also counts how the atoms share the space.", "Our own script averages the atoms' charges, and gives any maximum of the density on a bond between two like atoms of a non-metal or metalloid to those atoms.", "Electrons between the atoms, as in an electride, count as an atom's unless the density has a maximum there.", "The values leave out spin–orbit coupling.", "The remaining notes are on the crystal's structure and ground state.", "r²SCAN+rVV10 puts Cu's and Ag's filled d levels too high, so such a compound's gap is typically 0.6 to 1.1 eV too narrow, and can close."], "structure": {"cell": {"a": 6.027, "c": 11.864}, "sites": [["Ag", "2a", 0, 0, 0], ["Ag", "2c", 0, 0.5, 0.25], ["Au", "2b", 0, 0, 0.5], ["Sb", "2d", 0, 0.5, 0.75], ["Se", "8g", 0.24, 0.2536, 0.6247]], "relaxed_in": "r²SCAN+rVV10", "starting_structure": "a calculated one from the Alexandria database"}, "values": {"mean_charges_e": {"Ag": 0.33, "Au": 0.05, "Sb": 1.11, "Se": -0.46}, "mean_basin_volumes_Å3": {"Ag": 23.6, "Au": 27.0, "Sb": 24.1, "Se": 29.3}}, "ground_state": {"method": "r²SCAN+rVV10", "program": "our DFT code", "energy_above_hull_meV_per_atom": 124, "magnetic_order": "none"}, "run_times": {"this_property": ["Our DFT code, r²SCAN+rVV10 single point with Bader charges (8 atoms, 432 k-points): 26 s on 16 vCPUs (AMD EPYC)."]}}